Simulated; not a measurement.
{"series": "Permittivity and gap: rutile TiO₂ with 1 Pb for Ti in 8 formula units, made neutral, in the lowest arrangement found, stress-free", "what_changes": "what makes it neutral", "about": "These values are gathered from the members' own records, and the series may have further members that aren't given here. A pair of members is compared in the methods that have both. The methods disagree on it if two put it in opposite orders, each by more than any stated margin, and it's otherwise too close to tell if one is within that margin. Signs are counted likewise. A percentage is null where the mean size is within the margin. Agreement between methods doesn't show that they're right.", "quantities": [{"quantity": "1000 over the mean static permittivity", "methods_and_checks": ["DFT in VASP at 0 K, in small ordered cells, from structures that the learned potential PET-MAD proposed. Each functional has its own relaxations. A ferroelectric cell's permittivity is that of one frozen domain. So a dopant or strain that makes it more polar can lower it here, and yet raise it at room temperature, by bringing the Curie point nearer. No such permittivity has a check against measurements. Of the checks against measurements that bear on such cells, r²SCAN+rVV10 passed 1 and missed 3, as the members' records say. It missed the check of changes with doping and alloying. A doped cell is one arrangement in one shape of cell, either of which can decide the sign of a change. Undoped rutile TiO₂ is much too soft here. Its permittivity in r²SCAN+rVV10 is about 270 along a and 440 along c, against a measured 90 and 167 at room temperature, and 115 and 251 at 4 K (Samara and Peercy). So it probably turns polar too readily with strain or dopants. In PBEsol even the stress-free crystal distorts, by its vibration at (½, ½, ¼), which the real one doesn't."], "members": [{"member": "1 O vacancy", "note": "By formal charges, its ions' shifts give a polarisation in µC/cm² of 24.9 in r²SCAN+rVV10, 25.3 in PBEsol and 26.5 in the LDA. Its own record lists a doubt.", "r²SCAN+rVV10": 18.6, "PBEsol": 17.0, "LDA": 18.3}, {"member": "2 F for O", "note": "By formal charges, its ions' shifts give a polarisation in µC/cm² of 5.2 in r²SCAN+rVV10, 4.7 in PBEsol and 4.4 in the LDA.", "r²SCAN+rVV10": 29.2, "PBEsol": 27.5, "LDA": 31.4}, {"member": "2 Ta for Ti", "note": "As the cell repeats, its added Pb and Ta atoms form an endless network of sites under 4.7 Å apart. By formal charges, its ions' shifts give a polarisation in µC/cm² of 16 in r²SCAN+rVV10, 18.8 in PBEsol and 15.7 in the LDA. The rutile cell ends in another form in PBEsol than in r²SCAN+rVV10 and the LDA, so their values are for different structures, in which some distances differ by about 1.8 Å or more, even at one volume. Its own record lists a doubt.", "r²SCAN+rVV10": 13.6, "PBEsol": 30.3, "LDA": 13.8}, {"member": "2 interstitial H", "note": "By formal charges, its ions' shifts give a polarisation in µC/cm² of 2.6 in r²SCAN+rVV10, 2.5 in PBEsol and 5.1 in the LDA. The rutile cell ends in another form in PBEsol than in the LDA, so their values are for different structures, in which some distances differ by about 0.5 Å or more, even at one volume. Its own record lists a doubt.", "r²SCAN+rVV10": 25.5, "PBEsol": 24.3, "LDA": 21.4}], "agreement": {"margin": 0.4, "all methods": {"on_each_member's_sign": {"agree": 4, "disagree": 0}, "on_each_pair's_order": {"agree": 3, "disagree": 3}}, "PBEsol against r²SCAN+rVV10": {"on_each_member's_sign": {"agree": 4, "disagree": 0}, "on_each_pair's_order": {"agree": 3, "disagree": 3}, "mean_difference": 3.05, "mean_absolute_difference_as_percent_of_the_mean_size": 24.4, "mean_absolute_difference_in_changes_between_members_as_percent_of_their_mean_size": 103.5}, "LDA against r²SCAN+rVV10": {"on_each_member's_sign": {"agree": 4, "disagree": 0}, "on_each_pair's_order": {"agree": 6, "disagree": 0}, "mean_difference": -0.5, "mean_absolute_difference_as_percent_of_the_mean_size": 7.8, "mean_absolute_difference_in_changes_between_members_as_percent_of_their_mean_size": 36.1}}}, {"quantity": "the permittivity between fields of ±1 MV/cm along the most polarisable axis", "methods_and_checks": ["DFT in VASP at 0 K, in small ordered cells, from structures that the learned potential PET-MAD proposed. Each functional has its own relaxations. Of the checks against measurements that bear on such cells, r²SCAN+rVV10 passed none and missed 1, as the members' records say. A doped cell is one arrangement in one shape of cell, either of which can decide the sign of a change."], "members": [{"member": "1 O vacancy", "note": "Its own record lists a doubt.", "r²SCAN+rVV10": 58.0, "PBEsol": 65.4, "LDA": 60.2}, {"member": "2 F for O", "r²SCAN+rVV10": 34.3, "PBEsol": 36.3, "LDA": 31.6}, {"member": "2 Ta for Ti", "note": "As the cell repeats, its added Pb and Ta atoms form an endless network of sites under 4.7 Å apart. The rutile cell ends in another form in PBEsol than in r²SCAN+rVV10 and the LDA, so their values are for different structures, in which some distances differ by about 1.8 Å or more, even at one volume. Its own record lists a doubt.", "r²SCAN+rVV10": 98.4, "PBEsol": 39.7, "LDA": 83.9}, {"member": "2 interstitial H", "note": "The rutile cell ends in another form in PBEsol than in the LDA, so their values are for different structures, in which some distances differ by about 0.5 Å or more, even at one volume. Its own record lists a doubt.", "r²SCAN+rVV10": 41.9, "PBEsol": 43.7, "LDA": 51.5}], "agreement": {"margin": 1.7, "all methods": {"on_each_member's_sign": {"agree": 4, "disagree": 0}, "on_each_pair's_order": {"agree": 4, "disagree": 2}}, "PBEsol against r²SCAN+rVV10": {"on_each_member's_sign": {"agree": 4, "disagree": 0}, "on_each_pair's_order": {"agree": 4, "disagree": 2}, "mean_difference": -11.9, "mean_absolute_difference_as_percent_of_the_mean_size": 30.1, "mean_absolute_difference_in_changes_between_members_as_percent_of_their_mean_size": 95.2}, "LDA against r²SCAN+rVV10": {"on_each_member's_sign": {"agree": 4, "disagree": 0}, "on_each_pair's_order": {"agree": 6, "disagree": 0}, "mean_difference": -1.35, "mean_absolute_difference_as_percent_of_the_mean_size": 12.5, "mean_absolute_difference_in_changes_between_members_as_percent_of_their_mean_size": 37.0}}}, {"quantity": "the gap, in eV", "methods_and_checks": ["DFT in VASP at 0 K, in small ordered cells, from structures that the learned potential PET-MAD proposed. Each functional has its own relaxations, but for the hybrids and any G₀W₀, which are on the r²SCAN+rVV10 structures. Of the checks against measurements that bear on such cells, HSE06 passed 1 and missed none, as the members' records say. A doped cell is one arrangement in one shape of cell, either of which can decide the sign of a change."], "members": [{"member": "1 O vacancy", "note": "Its own record lists a doubt.", "r²SCAN+rVV10": 2.58, "PBEsol": 2.26, "LDA": 2.17, "HSE06": 3.57, "dielectric-dependent hybrid": 3.43}, {"member": "2 F for O", "r²SCAN+rVV10": 2.22, "PBEsol": 2.06, "LDA": 1.88, "HSE06": 3.08, "dielectric-dependent hybrid": 3.2}, {"member": "2 Ta for Ti", "note": "As the cell repeats, its added Pb and Ta atoms form an endless network of sites under 4.7 Å apart. The rutile cell ends in another form in PBEsol than in r²SCAN+rVV10 and the LDA, so their values are for different structures, in which some distances differ by about 1.8 Å or more, even at one volume. Its own record lists a doubt.", "r²SCAN+rVV10": 1.31, "PBEsol": 2.06, "LDA": 0.82, "HSE06": 2.11, "dielectric-dependent hybrid": 2.13}, {"member": "2 interstitial H", "note": "The rutile cell ends in another form in PBEsol than in the LDA, so their values are for different structures, in which some distances differ by about 0.5 Å or more, even at one volume. Its own record lists a doubt.", "r²SCAN+rVV10": 2.05, "PBEsol": 1.92, "LDA": 1.16, "HSE06": 2.91, "dielectric-dependent hybrid": 2.97}], "agreement": {"margin": 0.02, "all methods": {"on_each_member's_sign": {"agree": 4, "disagree": 0}, "on_each_pair's_order": {"agree": 4, "disagree": 1, "too_close_to_tell": 1}}, "PBEsol against r²SCAN+rVV10": {"on_each_member's_sign": {"agree": 4, "disagree": 0}, "on_each_pair's_order": {"agree": 4, "disagree": 1, "too_close_to_tell": 1}, "mean_difference": 0.035, "mean_absolute_difference_as_percent_of_the_mean_size": 16.7, "mean_absolute_difference_in_changes_between_members_as_percent_of_their_mean_size": 81.4}, "LDA against r²SCAN+rVV10": {"on_each_member's_sign": {"agree": 4, "disagree": 0}, "on_each_pair's_order": {"agree": 6, "disagree": 0}, "mean_difference": -0.533, "mean_absolute_difference_as_percent_of_the_mean_size": 26.1, "mean_absolute_difference_in_changes_between_members_as_percent_of_their_mean_size": 43.5}, "HSE06 against r²SCAN+rVV10": {"on_each_member's_sign": {"agree": 4, "disagree": 0}, "on_each_pair's_order": {"agree": 6, "disagree": 0}, "mean_difference": 0.877, "mean_absolute_difference_as_percent_of_the_mean_size": 43.0, "mean_absolute_difference_in_changes_between_members_as_percent_of_their_mean_size": 14.3}, "dielectric-dependent hybrid against r²SCAN+rVV10": {"on_each_member's_sign": {"agree": 4, "disagree": 0}, "on_each_pair's_order": {"agree": 6, "disagree": 0}, "mean_difference": 0.893, "mean_absolute_difference_as_percent_of_the_mean_size": 43.8, "mean_absolute_difference_in_changes_between_members_as_percent_of_their_mean_size": 13.8}}}]}